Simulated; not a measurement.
{"formula": "GdAg", "space_group": "Pm-3m", "property": "phonon-limited electrical resistivity", "method": {"name": "Harmonic phonons and their coupling to each spin's electrons by linear response in PBEsol, without spin–orbit coupling, and then the Boltzmann equation with the spins held in the ground state's order, whose result our own script scales to the converged plasma energies", "program": "dft", "known_error": "It leaves out magnons and disorder of the spins, and in our tests it gave 0.24 to 0.79 times the measured resistivities of seven magnets that are ordered at 300 K, and Fe's current a polarisation of 21%, against 77% measured in a film (arXiv:2412.20531), but no crystal in those tests has f electrons among its bands. Those tests had a wider smearing, of Methfessel and Paxton's kind, than this run, whose Gaussian of 0.05 eV we haven't tested against measurements."}, "notes": ["The mesh of phonons stands for a supercell 13 Å wide.", "The resistivity that is given without an axis is the inverse of the conductivity's mean over directions, any mean free path is a mean too, and each plasma energy a root mean square.", "Magnons and disorder of the spins are left out. They add to the resistivity and mix the two spins' currents, the more so the nearer the ordering temperature is, which isn't calculated here. PBEsol treats the f electrons of Gd as ordinary band electrons, which is wrong where they are nearly localised.", "A magnet's phonons are interpolated plainly, with no correction from the mesh for the Fermi surface, which can put λ a fifth or more off.", "These numbers are for spins that are held in order, which can itself make directions differ. If the real crystal orders only below 300 K, or not at all, then at 300 K its current isn't polarised, and any disordered moments may scatter more than the phonons do.", "It's in PBEsol since we don't run r²SCAN's linear response on magnets.", "The remaining notes are on the crystal's structure and ground state.", "r²SCAN can choose the wrong magnetic order in a metal."], "caution": "Some of these results are doubtful; see the notes after them.", "structure": {"cell": {"a": 3.658}, "sites": [["Gd", "1a", 0, 0, 0], ["Ag", "1b", 0.5, 0.5, 0.5]], "relaxed_in": "r²SCAN", "starting_structure": "a measured one from the Crystallography Open Database"}, "values": {"resistivity_300K_microohm_cm": 23, "resistivity_by_axis_300K_microohm_cm": {"a": 20, "b": 25, "c": 25}, "current_weighted_mean_free_path_300K_nm": 6.9, "size_of_the_currents_spin_polarisation_percent": 0, "carriers_by_spin": {"each": {"plasma_energy_eV": 2.9, "states_at_fermi_level_per_eV_per_atom": 0.36, "electron_phonon_coupling_lambda": 0.3, "transport_electron_phonon_coupling": 0.33}}}, "ground_state": {"method": "r²SCAN", "program": "dft", "energy_above_hull_meV_per_atom": 0, "magnetic_order": "antiferromagnetic"}, "notes_on_the_results": {"notes": ["The values aren't for the structure given, but for the one to which it relaxes again in PBEsol, where its volume is 3.6% smaller. The moments within its atoms' spheres are 3% below the ground state's.", "The two spins conduct alike along every direction, so the current isn't polarised.", "Any mean free path isn't scaled to the converged plasma energies, and its convergence wasn't checked. With an eighth of the points on the mesh for the Fermi surface, the resistivity differs by up to 2%. For any spin that carries much of the current, the full mesh's density of states is within 3% of the converged one. The phonons' own mesh wasn't refined.", "The remaining notes are on the crystal's structure and ground state.", "In its magnetic order, a distortion strains the crystal by up to 1.1%, which is averaged out in the structure that is given."]}, "run_times": {"this_property": ["PBEsol single point (4 atoms, 90 k-points, spin-polarised): 6 s on 4 vCPUs (Intel Xeon).", "PBEsol relaxation (4 atoms, 350 k-points, spin-polarised, 5 steps): 18 s on 4 vCPUs (Intel Xeon).", "PBEsol relaxation (4 atoms, 2,106 k-points, spin-polarised, 5 steps): 32 s on 16 vCPUs (Intel Xeon).", "PBEsol DFPT electron–phonon coupling with its ground state and Boltzmann resistivity (4 atoms, 2,000 k-points, 16-point q-mesh, 5,488-point fine k- and q-mesh, spin-polarised): 36 min on 60 vCPUs (Intel Xeon).", "Together these used 36 vCPU-hours."]}}